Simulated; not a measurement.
{"formula": "BaCu2(TeO3)2Cl2", "space_group": "P2_1", "property": "effective masses", "method": {"name": "r²SCAN without spin–orbit coupling or phonons, as the bare bands' conductivity masses, averaged over each edge's carriers at 300 K", "program": "The DFT code and BoltzTraP2 26.3.1", "known_error": "We have no test on magnets or on bands as narrow as its electrons' and holes', whose masses depend strongly on the functional, and whose real carriers often hop as small polarons."}, "notes": ["A carrier's mass is the harmonic mean over directions.", "The distance to the next band is the least at one k-point, among the states within 0.1 eV of the edge.", "A density-of-states mass is that of one band with both spins which would hold as many carriers.", "The moments are held in their order, which a real crystal may have lost at 300 K. Another order, even of nearly the same energy, can halve or double a heavy mass.", "Coordinates of k are in the reciprocal axes of the conventional cell.", "The remaining notes are on the crystal's structure and ground state.", "r²SCAN can choose the wrong magnetic order, or give one to a crystal that really has none."], "caution": "Some of these results are doubtful; see the notes after them.", "structure": {"cell": {"a": 7.449, "b": 7.489, "c": 8.285, "beta": 97.67}, "sites": [["Ba", "2a", 0.1374, 0, 0.0673], ["Cu", "2a", 0.3095, 0.0272, 0.5976], ["Cu", "2a", 0.36, 0.4989, 0.086], ["Te", "2a", 0.1324, 0.3709, 0.3917], ["Te", "2a", 0.342, 0.6515, 0.767], ["Cl", "2a", 0.1104, 0.2578, 0.7616], ["Cl", "2a", 0.4529, 0.7312, 0.379], ["O", "2a", 0.1228, 0.8456, 0.6336], ["O", "2a", 0.1557, 0.3865, 0.1679], ["O", "2a", 0.1847, 0.1253, 0.3988], ["O", "2a", 0.1988, 0.6624, 0.9412], ["O", "2a", 0.4468, 0.886, 0.7677], ["O", "2a", 0.477, 0.068, 0.066]], "relaxed_in": "r²SCAN", "starting_structure": "a calculated one from the Materials Project"}, "values": {"electron_mass_mₑ": 4.1, "electron_masses_by_direction_mₑ": {"at 8° from the normal to the bc plane": 2.3, "along b": 5.3, "at 8° from c": 9.6}, "electron_density_of_states_mass_mₑ": 3.1, "effective_density_of_conduction_states_at_300_K_per_cm3": 1.4e+20, "conduction_bottom_at": "zone-boundary point k = (0.5, 0, 0)", "distance_to_the_next_conduction_band_of_its_spin_eV": 0.09, "distance_to_the_conduction_bottom_of_the_other_spin_eV": 0.28, "hole_mass_mₑ": 9.9, "hole_masses_by_direction_mₑ": {"along b": 6.3, "at 8° from the normal to the bc plane": 8.8, "at 8° from c": 32}, "hole_density_of_states_mass_mₑ": 5.3, "effective_density_of_valence_states_at_300_K_per_cm3": 3.1e+20, "valence_top_at": "zone-boundary point k = (0.5, 0, −0.5)", "distance_to_the_next_valence_band_of_its_spin_eV": 0.01, "distance_to_the_valence_top_of_the_other_spin_eV": 0.1}, "ground_state": {"method": "r²SCAN", "program": "dft", "energy_above_hull_meV_per_atom": 0, "magnetic_order": "ferrimagnetic"}, "notes_on_the_results": {"notes": ["HSE06 puts the valence top at zone-boundary point k = (0.5, 0, 0), so the holes' masses may differ from these.", "The gap of these bands, 1.31 eV, is well under HSE06's, 3.38, but HSE06 can overstate the gaps of such compounds, so either may be the nearer.", "The remaining notes are on the crystal's structure and ground state.", "Its opposed Cu moments are equal, as in an antiferromagnet, and it counts as ferrimagnetic only because no symmetry relates their sites.", "Without a U, the gap in r²SCAN of a compound with moments on an open d shell can be several times too narrow."]}, "run_times": {"this_property": ["r²SCAN single point with band energies, 7 runs (26 atoms, 96 k-points, spin-polarised): from 60 s (bands at 5 k-points) to 3.8 min (bands at 320 k-points) on 16 vCPUs (AMD EPYC), summing to 17 min.", "BoltzTraP2, band interpolation and Boltzmann transport (26 atoms, 12 bands, 389 irreducible k-points): 15 s on 4 vCPUs (Intel Xeon).", "Together these used 4.5 vCPU-hours."]}}